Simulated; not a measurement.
{"formula": "Sr2Rh5Ga4", "space_group": "Fmmm", "property": "relaxed structure and formation energy", "method": {"name": "r²SCAN", "program": "dft", "known_error": "On alloys and other crystals with few anions or none in our tests, it missed measured formation enthalpies by 0.05 eV per atom and volumes by 1.5% on average. Its competing phases and elements may have used any of our builds. Put on one zero, their energies agreed within 0.13 meV per atom in nine of ten, but about one magnetic run in fifty ended in another state."}, "notes": ["A learned potential took the relaxation's first steps, and DFT finished it. No distortion of lower symmetry was looked for, except any that an order of spins or orbitals brings, so the crystal may be unstable against one.", "The hull is built from a list of measured and predicted phases of these elements, in the same method. Most of those were relaxed by a learned potential and then loosely by DFT, which in a few left the potential's cell as it was.", "In our tests the cohesive energies of 22 transition metals missed by 0.4 eV per atom on average, and a compound carries its elements' errors in proportion.", "The states at the Fermi level are averaged over about 0.1 eV.", "A label such as Rh1 counts that element's sites, in the structure's order.", "The formation energy is relative to fcc Sr (ferromagnetic in r²SCAN, unlike the real metal; the moments lower that metal by about 8 meV per Sr atom), fcc Rh and α-Ga.", "Our list of phases has no other structure of this formula, so none was compared."], "structure": {"cell": {"a": 5.868, "b": 10.019, "c": 14.186}, "sites": [["Sr", "8i", 0, 0, 0.3699], ["Rh", "4a", 0, 0, 0], ["Rh", "8e", 0.25, 0.25, 0], ["Rh", "8f", 0.25, 0.25, 0.25], ["Ga", "16m", 0, 0.1598, 0.1298]], "relaxed_in": "r²SCAN", "before_relaxation": {"source": "a calculated one from the Alexandria database", "space_group": "Fmmm", "cell": {"a": 5.917, "b": 10.083, "c": 14.357}, "sites": [["Sr", "8i", 0, 0, 0.3705], ["Rh", "4a", 0, 0, 0], ["Rh", "8e", 0.25, 0.25, 0], ["Rh", "8f", 0.25, 0.25, 0.25], ["Ga", "16m", 0, 0.1587, 0.1301]]}}, "values": {"formation_energy_eV_per_atom": -0.693, "energy_above_hull_meV_per_atom": 38, "cohesive_energy_eV_per_atom": 4.53, "band_gap_eV": 0.0, "states_at_fermi_level_per_eV_per_atom": 0.47, "unenhanced_sommerfeld_coefficient_mJ_per_K2_per_mol_of_atoms": 1.11, "density_g_per_cm3": 7.71, "volume_Å3_per_atom": 18.95, "magnetic_order": "none", "dimensions_of_bonding": 3, "is_polar": false, "nearest_neighbours_Å": {"Rh–Ga": 2.42, "Sr–Ga": 3.34}, "neighbours": {"Sr": "8 Ga (4 at 3.34, 2 at 3.41 and 2 at 3.76 Å), 10 Rh (4 at 3.36, 4 at 3.44 and 2 at 3.47 Å) and 1 Sr at 3.69 Å", "Rh1": "4 Ga at 2.44 Å, 4 Rh at 2.90 Å and 4 Sr at 3.47 Å [distorted icosahedron]", "Rh2": "4 Ga at 2.52 Å, 4 Rh (2 at 2.90 and 2 at 2.93 Å) and 4 Sr at 3.44 Å", "Rh3": "4 Ga at 2.42 Å, 2 Rh at 2.93 Å and 4 Sr at 3.36 Å", "Ga": "5 Rh (2 at 2.42, 1 at 2.44 and 2 at 2.52 Å), 4 Ga (1 at 3.20, 2 at 3.45 and 1 at 3.68 Å) and 4 Sr (2 at 3.34, 1 at 3.41 and 1 at 3.76 Å)"}, "lowest_mixture_of_other_formulas": [{"formula": "SrRh3Ga2", "space_group": "P6/mmm", "share_of_atoms": 0.545, "formation_energy_eV_per_atom": -0.7, "structure_is_from": "OQMD"}, {"formula": "SrRh2Ga2", "space_group": "Fddd", "share_of_atoms": 0.455, "formation_energy_eV_per_atom": -0.768, "structure_is_from": "the Materials Project"}], "energy_above_that_mixture_meV_per_atom": 38}, "notes_on_the_results": {"notes": ["No lower state came from starting with parallel or opposed spins."]}, "run_times": {"relaxation_and_ground_state": ["The learned potential PET-MAD, first guess at the structure, which DFT may not use (11 atoms): 10 s on 4 vCPUs (Intel Xeon).", "r²SCAN single point, 7 runs (11 atoms): from 11 s (192 k-points, light settings) to 25 s (192 k-points, spin-polarised, light settings) on 4 vCPUs (AMD EPYC), summing to 2.1 min.", "r²SCAN single point, 5 runs (spin-polarised, light settings): from 11 s (11 atoms, 192 k-points) to 36 s (22 atoms, 96 k-points) on 16 vCPUs (AMD EPYC), summing to 1.7 min.", "r²SCAN relaxation (11 atoms, 192 k-points, 5 steps): 11 s on 16 vCPUs (AMD EPYC).", "r²SCAN single point with band energies (11 atoms, 245 k-points, bands at 198 k-points): 19 s on 16 vCPUs (AMD EPYC).", "Together these used 44 vCPU-minutes."]}}